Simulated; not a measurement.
{"formula": "NiIn2Te4", "space_group": "P1", "property": "relaxed structure and formation energy", "method": {"name": "r²SCAN+rVV10", "program": "dft"}, "notes": ["A learned potential took the relaxation's first steps, and DFT finished it. No distortion of lower symmetry was looked for, except any that an order of spins or orbitals brings, so the crystal may be unstable against one.", "The values with spin–orbit coupling rest on a further run, with no atom moved and the spins started along c. All the others leave it out.", "The hull is built from a list of measured and predicted phases of these elements, in the same method. Most of those were relaxed by a learned potential and then loosely by DFT, which in a few left the potential's cell as it was.", "In our tests the cohesive energies of 22 transition metals missed by 0.4 eV per atom on average, and a compound carries its elements' errors in proportion.", "A label such as In1 counts that element's sites, in the structure's order.", "The formation energy is relative to ferromagnetic fcc Ni, fcc In and trigonal Te.", "r²SCAN+rVV10 can give a metal moments that are too large, or that the real one lacks, and can choose the wrong order."], "caution": "Some of these results are doubtful; see the notes after them.", "values": {"formation_energy_eV_per_atom": -0.291, "energy_above_hull_meV_per_atom": 70, "cohesive_energy_eV_per_atom": 3.18, "band_gap_eV": 0.0, "states_at_fermi_level_per_eV_per_atom": 0.04, "unenhanced_sommerfeld_coefficient_mJ_per_K2_per_mol_of_atoms": 0.09, "density_g_per_cm3": 5.91, "volume_Å3_per_atom": 32.04, "magnetic_order": "antiferromagnetic", "kind_of_order_is_decided_in_this_method": false, "net_moment_μB_per_formula_unit": 0.0, "formation_energy_with_spin_orbit_eV_per_atom": -0.288, "band_gap_with_spin_orbit_eV": 0.0, "states_at_fermi_level_with_spin_orbit_per_eV_per_atom": 0.04, "dimensions_of_bonding": 3, "is_polar": true, "nearest_neighbours_Å": {"Ni–Te": 2.54, "In–Te": 2.8}, "neighbours": {"Ni": "4 Te (2 at 2.54, 1 at 2.55 and 1 at 2.56 Å) [NiTe₄ tetrahedron, angles 100 to 126°]", "In1 and In2": "4 Te at 2.80 to 2.82 Å [InTe₄ tetrahedron, angles 102 to 118°]", "Te1, Te2, Te3 and Te4": "1 Ni at 2.54 to 2.56 Å and 2 In at 2.80 to 2.82 Å"}, "lowest_mixture_of_other_formulas": [{"formula": "In7Te10", "space_group": "R32", "share_of_atoms": 0.54, "formation_energy_eV_per_atom": -0.424, "structure_is_from": "the Materials Project"}, {"formula": "Ni3Te4", "space_group": "Fd-3m", "share_of_atoms": 0.333, "formation_energy_eV_per_atom": -0.23, "structure_is_by_analogy": true}, {"formula": "InTe", "space_group": "R3m", "share_of_atoms": 0.127, "formation_energy_eV_per_atom": -0.439, "structure_is_by_analogy": true}], "energy_above_that_mixture_meV_per_atom": 70}, "structure": {"cell": {"a": 5.948, "b": 6.122, "c": 7.395, "alpha": 67.36, "beta": 66.56, "gamma": 89.94}, "sites": [["Ni", "1a", 0, 0, 0], ["In", "1a", 0.4732, 0.4888, 0.0056], ["In", "1a", 0.7106, 0.2287, 0.5086], ["Te", "1a", 0.0833, 0.6431, 0.2722], ["Te", "1a", 0.2992, 0.3964, 0.7336], ["Te", "1a", 0.5854, 0.0611, 0.2512], ["Te", "1a", 0.8923, 0.8633, 0.7545]], "relaxed_in": "r²SCAN+rVV10", "before_relaxation": {"source": "a guess, made by putting other elements into another crystal's structure, and relaxing or resizing it with learned potentials", "space_group": "I-4", "cell": {"a": 6.14, "c": 12.277}, "sites": [["Ni", "2a", 0, 0, 0], ["In", "2b", 0, 0, 0.5], ["In", "2c", 0, 0.5, 0.25], ["Te", "8g", 0.2074, 0.2566, 0.8716]]}}, "notes_on_the_results": {"notes": ["The states at the Fermi level are averaged over about 0.1 eV. Its bands overlap so little that this average may be what gives it most of them, so they and the Sommerfeld coefficient are only rough.", "The crystal's relaxation began in space group I-4 with 7 atoms in the primitive cell, and didn't keep that symmetry.", "Through its 4 Te, Ni shares corners with 8 In. Through its 4 Te, each In shares corners with 4 Ni and 4 In (In–Te–In 98 to 102°).", "Another structure of this formula, one built by analogy with a form of MnIn₂Te₄, in space group Fmm2, lies 9 meV per atom above the crystal.", "The magnetic order is undecided, since the states that were compared may fill their orbitals differently.", "Any gap is under 0.05 eV, as the valence and conduction bands touch or nearly do.", "With spin–orbit coupling it has no gap, as the valence and conduction bands touch. Without it there is none, as they overlap by at least 0.02 eV.", "Its bands, in r²SCAN+rVV10, touch or overlap only slightly, and that functional can close a real gap."], "on_the_method": {"known_error": "On compounds with a large volume per atom in our tests, it missed measured formation enthalpies by 0.06 eV per atom and volumes by 1.7% on average. Its competing phases and elements may have used any of our builds. Put on one zero, their energies agreed within 0.13 meV per atom in nine of ten, but about one magnetic run in fifty ended in another state."}}, "run_times": {"relaxation_and_ground_state": ["The learned potential PET-OMat, first guess at the structure, which DFT may not use (7 atoms): 12 s on 4 vCPUs (AMD EPYC).", "r²SCAN+rVV10 single point, 6 runs (7 atoms): from 11 s (144 k-points, light settings) to 23 s (4×4×4 k-mesh, spin-polarised) on 4 vCPUs (AMD EPYC), summing to 1.7 min.", "r²SCAN+rVV10 single point, 8 runs (spin-polarised): from 8 s (14 atoms, 72 k-points, light settings) to 77 s (14 atoms, 196 k-points) on 16 vCPUs (AMD EPYC), summing to 4.3 min.", "r²SCAN+rVV10 relaxation, 3 runs (spin-polarised): from 23 s (7 atoms, 200 k-points, 5 steps) to 2.9 min (14 atoms, 196 k-points, 4 steps) on 16 vCPUs (AMD EPYC), summing to 4.9 min.", "r²SCAN+rVV10 single point with band energies, 3 runs (14 atoms, 196 k-points, spin-polarised): from 66 s (bands at 29 k-points) to 2.9 min (bands at 305 k-points) on 16 vCPUs (AMD EPYC), summing to 5.3 min.", "r²SCAN+rVV10 single point with density of states (14 atoms, 60 k-points, 480-point k-mesh for the density of states, spin-polarised): 63 s on 16 vCPUs (AMD EPYC).", "r²SCAN+rVV10+SOC single point with density of states (14 atoms, 60 k-points, 480-point k-mesh for the density of states): 3.9 min on 16 vCPUs (AMD EPYC).", "r²SCAN+rVV10+SOC single point with band energies (14 atoms, 60 k-points, bands at 13 k-points): 67 s on 16 vCPUs (AMD EPYC).", "Together these used 5.6 vCPU-hours."]}}